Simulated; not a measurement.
{"formula": "Sr3Ti2O7", "space_group": "I4/mmm", "property": "point defect", "of": {"defect": "Sr on Ti's site"}, "method": {"name": "r²SCAN supercell at one k-point, searched from several starting structures in PBEsol, corrected for its size, and set against HSE06's band edges", "program": "VASP 6.6.1, with our DFT code for the band edges and the permittivity, and pydefect 0.10.1 for the correction", "known_error": "This sort of defect wasn't checked systematically, but donors' levels deeper than 0.1 eV were 0.4 eV from measured ones on average, and anion vacancies' 0.6 eV; formation energies were 0.5 eV off for Schottky and Frenkel pairs, nearly all in halides, and a like calculation of neutral oxygen vacancies was 0.8 eV off."}, "notes": ["Charges from +2 to −2 were calculated, in a supercell of 108 atoms whose images lie 11.7 Å apart. There, at one mean-value k-point, away from Γ, VASP relaxed 24 defect structures with PBEsol, and then, with r²SCAN, the best at each charge that the defect held. A relaxation stops, often at its first step in the second functional, once it is predicted to gain under 4 meV more in the first or 8 meV in the second, and that gain is counted. One that runs out of steps may have up to 50 meV left. The size correction (after Kumagai and Oba) uses a static permittivity of 28 to 183 by axis.", "This Sr has no valence electron left to give once the defect's charge is −2, so at 0 the further holes are on the host's atoms. Only the nearest neighbours are listed, so longer bonds may be left out.", "The remaining notes are on the crystal's structure and ground state.", "The gap in r²SCAN is typically 20 to 30% too narrow, by our tests."], "caution": "Some of these results are doubtful; see the notes after them.", "values": {"stable_charges": null, "transition_levels": null, "formation_energy_with_fermi_level_at_valence_band_top_eV": null, "formation_energy_with_fermi_level_in_mid_gap_eV": null}, "structure": {"cell": {"a": 3.902, "c": 20.343}, "sites": [["Sr", "2a", 0, 0, 0], ["Sr", "4e", 0, 0, 0.1843], ["Ti", "4e", 0, 0, 0.4024], ["O", "2b", 0, 0, 0.5], ["O", "4e", 0, 0, 0.3064], ["O", "8g", 0, 0.5, 0.0961]], "relaxed_in": "r²SCAN", "starting_structure": "a measured one from the Crystallography Open Database"}, "ground_state": {"method": "r²SCAN", "program": "our DFT code", "energy_above_hull_meV_per_atom": 0, "magnetic_order": "none"}, "notes_on_the_results": {"notes": ["The band edges are HSE06's, by our DFT code, 3.4 eV apart. Aligned by the mean electrostatic potential, HSE06's valence-band top lies 0.71 eV below r²SCAN's, and its conduction-band bottom 0.41 eV above r²SCAN's, whose gap is 2.33 eV with the supercell's settings. Unless it is said below, a deep level stays put while those edges move, so its depth changes by that edge's shift.", "The defect's levels aren't settled, since at a charge of 0 a run didn't finish or didn't settle.", "The study goes on without counting those runs of the defect, so none of the numbers below is settled. As the Fermi level rises through the gap, the defect's charge goes from +1 to 0, then −2. (+1/0) lies 0.81 eV above the valence-band top and 2.63 eV below the conduction-band bottom. (0/−2) lies 1.47 eV above the valence-band top and 1.96 eV below the conduction-band bottom. It takes more than one electron at once (negative U), and there the charge −1 lies 0.17 eV higher.", "At a charge of −2, it has 6 O at 2.22 to 2.35 Å, where Ti had 6 O at 1.95 to 1.98 Å, and 2 O atoms have moved 0.7 to 0.8 Å off their sites. At a charge of 0, it has 6 O at 2.23 to 2.55 Å, where Ti had 6 O at 1.95 to 1.98 Å, and lies 0.6 Å off the site, and one O atom has moved 1.7 Å away from the defect's site, and two O have formed a bond of 1.48 Å. At a charge of +1, with one unpaired electron and 79% of the atoms' spin on two O, it has 6 O at 2.21 to 2.50 Å, where Ti had 6 O at 1.95 to 1.98 Å, and lies 0.6 Å off the site, and one O atom has moved 1.7 Å away from the defect's site, and two O have formed a bond of 1.47 Å.", "Formation energy, not settled: 4.24 eV with the Fermi level in mid-gap (3.92 eV at the valence-band top and 0.80 eV at the conduction-band bottom), under the conditions of growth that favour the defect most, with chemical potentials, counted from the elements at 0 K, of −5.00 eV for Sr and −9.01 eV for Ti, in equilibrium with O₂ gas at 1000 K and 1 bar and solid Sr₂TiO₄ from the Materials Project. Under the conditions that favour it least, it costs 4.50 eV more.", "At a charge of 0 the defect can capture an electron from the conduction-band bottom, which frees 1.80 eV. Its luminescence isn't settled, since with the atoms held the charge of −1 didn't stay on the defect, so these numbers are only for information. The atoms then rearrange, by 13.9 amu^½ Å in mass-weighted distance, and give 1.91 eV to phonons, which is more than that, so it gives off no light. Of that relaxation, 0.15 eV is the correction for the cell's size, mostly for the ions' polarisation beyond it. The motion and its forces are only those within the cell. An atom moves by 1.5 Å or more, so that distance is too long if a like site lies nearer. By the forces that set off that motion, the phonons' mean energy is 14 meV, and so the Huang–Rhys factor is 132. The two states' parabolas cross 0.00 eV up, which is the classical barrier to capture without light. Any error in HSE06's gap passes into these energies. This capture is at the level (0/−1), 1.64 eV above the valence-band top and 1.80 eV below the conduction-band bottom. That isn't among the levels above, since the state at a charge of −1 misses being stable by 0.17 eV where it comes nearest. In that state, with one unpaired electron and 91% of the atoms' spin on two O, it has 6 O at 2.22 to 2.37 Å, where Ti had 6 O at 1.95 to 1.98 Å, and lies 0.3 Å off the site, and one O atom has moved 1.2 Å off its site.", "At a charge of +2, 0 and −2 at least one starting structure didn't settle, or rearranged the whole cell, and is left out."]}, "run_times": {"this_property": ["Our DFT code, r²SCAN single point (12 atoms, 64 k-points): 7 s on 4 vCPUs (AMD EPYC).", "Our DFT code, HSE06 single point with band energies (12 atoms, 64 k-points, bands at 4 k-points): 12 min on 16 vCPUs (AMD EPYC).", "Our DFT code, r²SCAN single point with band energies (12 atoms, 144 k-points, bands at 4 k-points): 9 s on 4 vCPUs (AMD EPYC).", "Our DFT code, r²SCAN DFPT Γ-point phonons, permittivity and Born charges with their ground state (12 atoms, 100 k-points, further k-points of its own for the field's response): 16 s on 16 vCPUs (AMD EPYC).", "pydefect, finite-size charge corrections, 23 runs: 2 to 4 s each on 4 vCPUs, summing to 73 s.", "Its runs, timed or not, include those on the perfect crystal, and any on an element, but not those behind its hull of competing phases."]}}